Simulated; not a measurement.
{"formula": "Ag2ZnIn2S5", "space_group": "Cm", "property": "lattice thermal conductivity", "of": {"temperature_K": 300}, "method": {"name": "the phonons' Boltzmann equation with three-phonon, four-phonon and isotope scattering, and wave-like tunnelling between branches, on forces from r²SCAN", "program": "The DFT code, phono3py 4.13 and FourPhonon 1.3, with our own scripts for the force constants", "known_error": "In our test of r²SCAN near 300 K on 44 crystals that are bonded in three dimensions, it lay typically 13% above single crystals' measured values and 50% above polycrystals', and one in ten was off by a factor of 2."}, "notes": ["The crystal is taken as perfectly ordered, and any mixing of its elements on one kind of site, as in a solid solution, would usually lower the conductivity, and greatly if their masses differ widely.", "The conductivity is a mean over directions, for the perfect lattice as it is at 0 K, whether or not that survives to this temperature.", "The force constants were fitted to the forces in 142 randomly displaced supercells, with Born charges found by perturbation theory with r²SCAN.", "The strongest bonds set the cubic forces' share, which says little of a loosely held atom.", "The carriers' medians are weighted by the heat that each mode carries, and that of the free path needn't be the product of the other two. These medians follow whichever modes still carry the heat, so more scattering can raise them.", "Branches are counted from the lowest at each wavevector.", "The phonons' mesh has 990 wavevectors, and a listed mode's share of the heat is that of all its equivalent wavevectors together. The modes nearest Γ also stand for the longer waves that the mesh misses, so their shares, and those of the lowest frequencies, depend on the mesh. The four-phonon rates are sampled at random, so the lifetime and share of a mode that is scattered mostly that way can be far off.", "Tunnelling between branches is in the conductivity, and is left out of the shares of the heat and of the medians.", "The grains' walls are taken to scatter every phonon. The values by axis within one grain have the bulk crystal's tunnelling.", "An element's sites are numbered in the order in which the structure lists them.", "Wavevectors q are in the reciprocal axes of the conventional cell.", "The remaining notes are on the crystal's structure and ground state.", "r²SCAN puts Cu's and Ag's filled d levels too high, so such a compound's gap is typically 0.6 to 1.1 eV too narrow, and can close."], "values": {"conductivity_W_per_m_K": 1.3, "conductivity_by_axis_W_per_m_K": {"a": 1.1, "b": 1.8, "c": 0.93}, "principal_conductivities_W_per_m_K": [0.93, 1.1, 1.8], "isotopically_pure_conductivity_W_per_m_K": 1.3, "conductivity_in_100_nm_grains_W_per_m_K": 0.97, "conductivity_by_axis_within_one_100_nm_grain_W_per_m_K": {"a": 0.77, "b": 1.5, "c": 0.63}, "frequency_below_which_heat_is_carried_in_100_nm_grains_cm-1": {"50%": 47, "90%": 125}, "percent_of_heat_by_the_lowest_three_branches_in_100_nm_grains": 42, "lattice_thermal_diffusivity_mm2_per_s": 0.79, "isochoric_heat_capacity_MJ_per_m3_K": 1.63, "heat_carriers": {"median_free_path_nm": 14, "median_speed_km_per_s": 1.6, "median_lifetime_ps": 8.9, "percent_of_heat_capacity_that_carries_half_the_heat": 1.1}, "frequency_below_which_heat_is_carried_cm-1": {"50%": 31, "90%": 107}, "percent_of_heat_by_frequency_cm-1": {"0 to 25": 42, "25 to 50": 23, "50 to 75": 14, "75 to 100": 9, "100 to 125": 5, "125 to 150": 2, "150 to 175": 0, "175 to 200": 0, "200 to 225": 1, "over 225": 4}, "percent_of_heat_by_branch": {"1": 23, "2": 24, "3": 8, "4": 4, "5": 4, "6": 3, "7 to 30": 35}, "modes_that_carry_the_most_heat": [{"branch": 2, "at": "q = (1/3, 0, 0)", "equivalent_wavevectors": 2, "frequency_cm-1": 14, "speed_km_per_s": 2.4, "lifetime_ps": 89, "percent_of_heat": 2.9}, {"branch": 1, "at": "q = (1/3, 0, 0)", "equivalent_wavevectors": 2, "frequency_cm-1": 8, "speed_km_per_s": 1.4, "lifetime_ps": 250, "percent_of_heat": 2.6}, {"branch": 1, "at": "q = (0, 1/15, 0)", "equivalent_wavevectors": 2, "frequency_cm-1": 7, "speed_km_per_s": 1.4, "lifetime_ps": 220, "percent_of_heat": 2.5}, {"branch": 2, "at": "q = (0, 0, 1/11)", "equivalent_wavevectors": 2, "frequency_cm-1": 12, "speed_km_per_s": 2.0, "lifetime_ps": 110, "percent_of_heat": 2.5}, {"branch": 2, "at": "q = (0, 1/15, 1/11)", "equivalent_wavevectors": 4, "frequency_cm-1": 15, "speed_km_per_s": 2.6, "lifetime_ps": 36, "percent_of_heat": 2.4}, {"branch": 2, "at": "q = (0, 1/15, 0)", "equivalent_wavevectors": 2, "frequency_cm-1": 14, "speed_km_per_s": 2.4, "lifetime_ps": 58, "percent_of_heat": 2.0}, {"branch": 3, "at": "q = (1/3, 0, 0)", "equivalent_wavevectors": 2, "frequency_cm-1": 24, "speed_km_per_s": 4.2, "lifetime_ps": 20, "percent_of_heat": 1.9}, {"branch": 1, "at": "q = (1/3, 0, −1/11)", "equivalent_wavevectors": 2, "frequency_cm-1": 12, "speed_km_per_s": 1.9, "lifetime_ps": 95, "percent_of_heat": 1.8}], "heat_capacity_weighted_anharmonic_linewidth_percent_of_frequency": 2.8, "cubic_forces_at_classical_thermal_displacements_percent_of_harmonic": 23, "four_phonon_percent_of_heat_carrying_phonons_scattering": 34, "tunnelling_percent_of_conductivity": 9}, "structure": {"cell": {"a": 20.972, "b": 3.984, "c": 5.849, "beta": 106.12}, "sites": [["Ag", "2a", 0, 0, 0], ["Ag", "2a", 0.2118, 0, 0.206], ["Zn", "2a", 0.4117, 0, 0.4127], ["In", "2a", 0.6032, 0, 0.6118], ["In", "2a", 0.8092, 0, 0.8003], ["S", "2a", 0.1066, 0, 0.8678], ["S", "2a", 0.3167, 0, 0.067], ["S", "2a", 0.5033, 0, 0.2746], ["S", "2a", 0.7061, 0, 0.4747], ["S", "2a", 0.903, 0, 0.6209]], "relaxed_in": "r²SCAN", "starting_structure": "a calculated one, made by putting other elements into a structure from the Materials Project or the Crystallography Open Database and relaxing it with the learned potential PET-OMat"}, "ground_state": {"method": "r²SCAN", "program": "dft", "energy_above_hull_meV_per_atom": 21, "magnetic_order": "none"}, "notes_on_the_results": {"notes": ["The direction of the lowest principal value lies 7° from c.", "The conductivity would be 64% higher without four-phonon scattering, and 1% lower in the relaxation-time approximation.", "Our own correction for the longest sound waves, which phono3py's mesh samples poorly, gives 12% of the conductivity.", "Tunnelling isn't calculated again for the mean values without four-phonon scattering, with one isotope of each element and in grains, but is held at 0.11 W/(m K).", "By the fitted force constants, the lowest optical mode at Γ is 30 cm⁻¹, moving the atoms mostly along b, with 85% of its kinetic energy on Ag (55% on Ag2 and 31% on Ag1) and 13% on S; and the lowest mode of the waves that double the cell, at the zone-boundary point q = (1, 0, 0), is 21 cm⁻¹, moving the atoms mostly along b, with 41% of its kinetic energy on Ag (35% on Ag2), 27% on In (25% on In2), 21% on S and 11% on Zn. Under 40 cm⁻¹ the fit can be off by tens of cm⁻¹, and can hide a weak instability.", "A separate calculation of its harmonic spectrum, by frozen waves, found no imaginary mode at its own wavevectors."]}, "run_times": {"this_property": ["Drawing of randomly displaced supercells: 1 s on 4 vCPUs (Intel Xeon).", "r²SCAN single point, 108 runs: from 9 s (40 atoms, 2×2×2 k-mesh) to 32 s (50 atoms, 24 k-points) on 16 vCPUs (AMD EPYC), summing to 25 min.", "r²SCAN single point, 38 runs: from 21 s (30 atoms, 8 k-points) to 75 s (30 atoms, 12 k-points) on 4 vCPUs, summing to 23 min.", "r²SCAN DFPT permittivity and Born charges with their ground state (10 atoms, 160 k-points, further k-points of its own for the field's response): 94 s on 16 vCPUs (AMD EPYC).", "phono3py and FourPhonon, phonon Boltzmann transport with three-phonon scattering and randomly sampled four-phonon processes, after a fit of force constants to given forces (10 atoms, 990 three-phonon q-points): 7.9 min on 16 vCPUs (AMD EPYC).", "Together these used 11 vCPU-hours."]}}